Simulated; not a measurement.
{"series": "A free film of a compound in the phase non-polar orthorhombic (Pbcn) with (001) faces, 5 layers of cations thick, at its crystal's own lattice, bare", "what_changes": "the compound", "about": "These values are gathered from the members' own records, and the series may have further members that aren't given here. A pair of members is compared in the methods that have both. The methods disagree on it if two put it in opposite orders, each by more than any stated margin, and it's otherwise too close to tell if one is within that margin. Signs are counted likewise. A percentage is null where the mean size is within the margin. Agreement between methods doesn't show that they're right.", "quantities": [{"quantity": "the mean surface energy of its two faces, in J/m²", "methods_and_checks": ["Single points, in VASP unless another code is named, on r²SCAN+rVV10 structures that the learned potential PET-MAD searched, at 0 K with static nuclei. One-shot HSE06 is HSE06's energy and levels on r²SCAN+rVV10's orbitals, without self-consistency. r²SCAN+rVV10's bare surface energies, as means over Wulff shapes, against 17 measured on oxides, nearly all by calorimetry on powders: 28% off on average (our mark is 25%), and 7 are too large in size; the changes between them are 79% off (mark 50%), and 37 of 49 go the right way. This missed our marks. The measurements disagree too: monoclinic ZrO2 has 3.45 J/m² by its heat of solution (Radha et al., 2009), and 1.93 by that of adsorbing water (Drazin and Castro, 2015). r²SCAN+rVV10's shifts of the outer atoms, against 18 from diffraction on TiO2, Al2O3, MgO and ZnO: 64% off on average (our mark is 40%), and 12 are too large in size; 16 of 18 have the right sign. This missed our marks. A search with twice the effort, from another seed, found a lower form, by over 0.02 J/m², in 0 of 40 bare films that keep their phase. The largest gain was 0.00 J/m², or 0% of their mean surface energy. The records give the forms so found, but a film with no such start may have missed as much."], "members": [{"member": "HfO2", "r²SCAN+rVV10": 2.028, "r²SCAN": 1.804, "PBEsol": 1.677, "LDA": 1.879, "one-shot HSE06": 1.66, "HSE06": 1.655}, {"member": "ZrO2", "note": "ZrO2's free Pbcn crystal isn't quite a minimum in r²SCAN+rVV10. ", "r²SCAN+rVV10": 1.904, "r²SCAN": 1.705, "PBEsol": 1.56, "LDA": 1.75, "one-shot HSE06": 1.638, "HSE06": 1.631}, {"member": "Hf0.5Zr0.5O2", "r²SCAN+rVV10": 1.945, "r²SCAN": 1.727, "PBEsol": 1.608, "LDA": 1.815, "one-shot HSE06": 1.595, "HSE06": 1.592}], "agreement": {"margin": 0.02, "all methods": {"on_each_member's_sign": {"agree": 3, "disagree": 0}, "on_each_pair's_order": {"agree": 2, "disagree": 1}}, "r²SCAN against r²SCAN+rVV10": {"on_each_member's_sign": {"agree": 3, "disagree": 0}, "on_each_pair's_order": {"agree": 3, "disagree": 0}, "mean_difference": -0.214, "mean_absolute_difference_as_percent_of_the_mean_size": 10.9, "mean_absolute_difference_in_changes_between_members_as_percent_of_their_mean_size": 20.2}, "PBEsol against r²SCAN+rVV10": {"on_each_member's_sign": {"agree": 3, "disagree": 0}, "on_each_pair's_order": {"agree": 3, "disagree": 0}, "mean_difference": -0.344, "mean_absolute_difference_as_percent_of_the_mean_size": 17.6, "mean_absolute_difference_in_changes_between_members_as_percent_of_their_mean_size": 11.3}, "LDA against r²SCAN+rVV10": {"on_each_member's_sign": {"agree": 3, "disagree": 0}, "on_each_pair's_order": {"agree": 3, "disagree": 0}, "mean_difference": -0.144, "mean_absolute_difference_as_percent_of_the_mean_size": 7.4, "mean_absolute_difference_in_changes_between_members_as_percent_of_their_mean_size": 19.4}, "one-shot HSE06 against r²SCAN+rVV10": {"on_each_member's_sign": {"agree": 3, "disagree": 0}, "on_each_pair's_order": {"agree": 2, "disagree": 1}, "mean_difference": -0.328, "mean_absolute_difference_as_percent_of_the_mean_size": 16.7, "mean_absolute_difference_in_changes_between_members_as_percent_of_their_mean_size": 82.3}, "HSE06 against r²SCAN+rVV10": {"on_each_member's_sign": {"agree": 3, "disagree": 0}, "on_each_pair's_order": {"agree": 2, "disagree": 1}, "mean_difference": -0.333, "mean_absolute_difference_as_percent_of_the_mean_size": 17.0, "mean_absolute_difference_in_changes_between_members_as_percent_of_their_mean_size": 80.6}}}, {"quantity": "the film's energy over the compound's usual crystal, in meV per cation", "methods_and_checks": ["Single points, in VASP unless another code is named, on r²SCAN+rVV10 structures that the learned potential PET-MAD searched, at 0 K with static nuclei. One-shot HSE06 is HSE06's energy and levels on r²SCAN+rVV10's orbitals, without self-consistency. r²SCAN+rVV10's bare surface energies, as means over Wulff shapes, against 17 measured on oxides, nearly all by calorimetry on powders: 28% off on average (our mark is 25%), and 7 are too large in size; the changes between them are 79% off (mark 50%), and 37 of 49 go the right way. This missed our marks. The measurements disagree too: monoclinic ZrO2 has 3.45 J/m² by its heat of solution (Radha et al., 2009), and 1.93 by that of adsorbing water (Drazin and Castro, 2015). r²SCAN+rVV10's shifts of the outer atoms, against 18 from diffraction on TiO2, Al2O3, MgO and ZnO: 64% off on average (our mark is 40%), and 12 are too large in size; 16 of 18 have the right sign. This missed our marks. A search with twice the effort, from another seed, found a lower form, by over 0.02 J/m², in 0 of 40 bare films that keep their phase. The largest gain was 0.00 J/m², or 0% of their mean surface energy. The records give the forms so found, but a film with no such start may have missed as much."], "members": [{"member": "HfO2", "r²SCAN+rVV10": 828.3, "r²SCAN": 722.6, "PBEsol": 718.5, "LDA": 841.0, "one-shot HSE06": 644.9, "HSE06": 643.3}, {"member": "ZrO2", "note": "ZrO2's free Pbcn crystal isn't quite a minimum in r²SCAN+rVV10. ", "r²SCAN+rVV10": 813.6, "r²SCAN": 726.9, "PBEsol": 709.3, "LDA": 814.8, "one-shot HSE06": 685.8, "HSE06": 687.0}, {"member": "Hf0.5Zr0.5O2", "r²SCAN+rVV10": 816.2, "r²SCAN": 715.0, "PBEsol": 712.3, "LDA": 832.8, "one-shot HSE06": 643.7, "HSE06": 644.5}], "agreement": {"margin": 3.0, "all methods": {"on_each_member's_sign": {"agree": 3, "disagree": 0}, "on_each_pair's_order": {"agree": 0, "disagree": 2, "too_close_to_tell": 1}}, "r²SCAN against r²SCAN+rVV10": {"on_each_member's_sign": {"agree": 3, "disagree": 0}, "on_each_pair's_order": {"agree": 1, "disagree": 1, "too_close_to_tell": 1}, "mean_difference": -97.9, "mean_absolute_difference_as_percent_of_the_mean_size": 11.9, "mean_absolute_difference_in_changes_between_members_as_percent_of_their_mean_size": 129.3}, "PBEsol against r²SCAN+rVV10": {"on_each_member's_sign": {"agree": 3, "disagree": 0}, "on_each_pair's_order": {"agree": 2, "disagree": 0, "too_close_to_tell": 1}, "mean_difference": -106.0, "mean_absolute_difference_as_percent_of_the_mean_size": 12.9, "mean_absolute_difference_in_changes_between_members_as_percent_of_their_mean_size": 40.1}, "LDA against r²SCAN+rVV10": {"on_each_member's_sign": {"agree": 3, "disagree": 0}, "on_each_pair's_order": {"agree": 2, "disagree": 0, "too_close_to_tell": 1}, "mean_difference": 10.2, "mean_absolute_difference_as_percent_of_the_mean_size": 1.2, "mean_absolute_difference_in_changes_between_members_as_percent_of_their_mean_size": 104.8}, "one-shot HSE06 against r²SCAN+rVV10": {"on_each_member's_sign": {"agree": 3, "disagree": 0}, "on_each_pair's_order": {"agree": 0, "disagree": 1, "too_close_to_tell": 2}, "mean_difference": -161.0, "mean_absolute_difference_as_percent_of_the_mean_size": 19.7, "mean_absolute_difference_in_changes_between_members_as_percent_of_their_mean_size": 378.2}, "HSE06 against r²SCAN+rVV10": {"on_each_member's_sign": {"agree": 3, "disagree": 0}, "on_each_pair's_order": {"agree": 0, "disagree": 1, "too_close_to_tell": 2}, "mean_difference": -161.0, "mean_absolute_difference_as_percent_of_the_mean_size": 19.7, "mean_absolute_difference_in_changes_between_members_as_percent_of_their_mean_size": 397.3}}}, {"quantity": "the film's gap, in eV", "methods_and_checks": ["Single points, in VASP unless another code is named, on r²SCAN+rVV10 structures that the learned potential PET-MAD searched, at 0 K with static nuclei. One-shot HSE06 is HSE06's energy and levels on r²SCAN+rVV10's orbitals, without self-consistency. The crystals' ionisation energies in HSE06, one-shot or self-consistent, against 9 from photoemission on oxides and GaN: 7% off on average (our mark is 10%), and 3 are too large in size; the changes between them are 71% off (mark 50%), and 24 of 27 go the right way. This missed our marks. A search with twice the effort, from another seed, found a lower form, by over 0.02 J/m², in 0 of 40 bare films that keep their phase. The largest gain was 0.00 J/m², or 0% of their mean surface energy. The records give the forms so found, but a film with no such start may have missed as much. One-shot gaps are wider than self-consistent ones by 10% in TiO2, 32% in CeO2, and within 5% of them in our other compounds that had both."], "members": [{"member": "HfO2", "r²SCAN+rVV10": 4.07, "one-shot HSE06": 5.18, "HSE06": 5.08}, {"member": "ZrO2", "note": "ZrO2's free Pbcn crystal isn't quite a minimum in r²SCAN+rVV10. ", "r²SCAN+rVV10": 3.92, "one-shot HSE06": 5.0, "HSE06": 4.86}, {"member": "Hf0.5Zr0.5O2", "r²SCAN+rVV10": 4.04, "one-shot HSE06": 5.17, "HSE06": 5.07}], "agreement": {"margin": 0.05, "all methods": {"on_each_member's_sign": {"agree": 3, "disagree": 0}, "on_each_pair's_order": {"agree": 2, "disagree": 0, "too_close_to_tell": 1}}, "one-shot HSE06 against r²SCAN+rVV10": {"on_each_member's_sign": {"agree": 3, "disagree": 0}, "on_each_pair's_order": {"agree": 2, "disagree": 0, "too_close_to_tell": 1}, "mean_difference": 1.11, "mean_absolute_difference_as_percent_of_the_mean_size": 27.6, "mean_absolute_difference_in_changes_between_members_as_percent_of_their_mean_size": 33.3}, "HSE06 against r²SCAN+rVV10": {"on_each_member's_sign": {"agree": 3, "disagree": 0}, "on_each_pair's_order": {"agree": 2, "disagree": 0, "too_close_to_tell": 1}, "mean_difference": 0.993, "mean_absolute_difference_as_percent_of_the_mean_size": 24.8, "mean_absolute_difference_in_changes_between_members_as_percent_of_their_mean_size": 60.0}}}, {"quantity": "the crystal's ionisation energy through the film's faces, as their mean, in eV", "methods_and_checks": ["Single points, in VASP unless another code is named, on r²SCAN+rVV10 structures that the learned potential PET-MAD searched, at 0 K with static nuclei. One-shot HSE06 is HSE06's energy and levels on r²SCAN+rVV10's orbitals, without self-consistency. The crystals' ionisation energies in HSE06, one-shot or self-consistent, against 9 from photoemission on oxides and GaN: 7% off on average (our mark is 10%), and 3 are too large in size; the changes between them are 71% off (mark 50%), and 24 of 27 go the right way. This missed our marks. A search with twice the effort, from another seed, found a lower form, by over 0.02 J/m², in 0 of 40 bare films that keep their phase. The largest gain was 0.00 J/m², or 0% of their mean surface energy. The records give the forms so found, but a film with no such start may have missed as much. One-shot gaps are wider than self-consistent ones by 10% in TiO2, 32% in CeO2, and within 5% of them in our other compounds that had both."], "members": [{"member": "HfO2", "r²SCAN+rVV10": 7.67, "one-shot HSE06": 8.42, "HSE06": 8.4}, {"member": "ZrO2", "note": "ZrO2's free Pbcn crystal isn't quite a minimum in r²SCAN+rVV10. ", "r²SCAN+rVV10": 7.5, "one-shot HSE06": 8.24, "HSE06": 8.24}, {"member": "Hf0.5Zr0.5O2", "r²SCAN+rVV10": 7.48, "one-shot HSE06": 8.23, "HSE06": 8.22}], "agreement": {"margin": 0.05, "all methods": {"on_each_member's_sign": {"agree": 3, "disagree": 0}, "on_each_pair's_order": {"agree": 2, "disagree": 0, "too_close_to_tell": 1}}, "one-shot HSE06 against r²SCAN+rVV10": {"on_each_member's_sign": {"agree": 3, "disagree": 0}, "on_each_pair's_order": {"agree": 2, "disagree": 0, "too_close_to_tell": 1}, "mean_difference": 0.747, "mean_absolute_difference_as_percent_of_the_mean_size": 9.9, "mean_absolute_difference_in_changes_between_members_as_percent_of_their_mean_size": 5.3}, "HSE06 against r²SCAN+rVV10": {"on_each_member's_sign": {"agree": 3, "disagree": 0}, "on_each_pair's_order": {"agree": 2, "disagree": 0, "too_close_to_tell": 1}, "mean_difference": 0.737, "mean_absolute_difference_as_percent_of_the_mean_size": 9.8, "mean_absolute_difference_in_changes_between_members_as_percent_of_their_mean_size": 5.3}}}, {"quantity": "the mean surface stress, in N/m", "methods_and_checks": ["Single points, in VASP unless another code is named, on r²SCAN+rVV10 structures that the learned potential PET-MAD searched, at 0 K with static nuclei. One-shot HSE06 is HSE06's energy and levels on r²SCAN+rVV10's orbitals, without self-consistency. It hasn't been checked against measurements. A search with twice the effort, from another seed, found a lower form, by over 0.02 J/m², in 0 of 40 bare films that keep their phase. The largest gain was 0.00 J/m², or 0% of their mean surface energy. The records give the forms so found, but a film with no such start may have missed as much."], "members": [{"member": "HfO2", "r²SCAN+rVV10": 0.05}, {"member": "ZrO2", "note": "ZrO2's free Pbcn crystal isn't quite a minimum in r²SCAN+rVV10. ", "r²SCAN+rVV10": 1.79}, {"member": "Hf0.5Zr0.5O2", "r²SCAN+rVV10": -0.14}]}]}